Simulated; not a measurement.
{"material": "amorphous SiO₂/largely crystalline HfO₂ with an oxide layer of 75% C and 25% Dy", "family": "dipole layers between amorphous silica and largely crystalline hafnia", "design": {"dopant": "Dy", "codopant": "C", "share": 75}, "added_cations_1e14_per_cm2": {"C": 5.44, "Dy": 1.81}, "method": "Learned potentials made this structure. NEP89 quenched the two films, and PET-MAD relaxed them, and then, with every mass set to 25 u, melted the middle of the stack at 5000 K, held it at 3200 K for 4.5 ps, cooled it to 1400 K in 9 ps and then to 100 K, and relaxed it. r²SCAN in our DFT code at 500 eV (PAW, Γ point, dipole correction) then relaxed it for up to 12 steps, towards 0.12 eV/Å. Atoms tagged 0 stayed where the potentials put them, and those tagged 2 moved as one body. The undoped stacks' and crystalline oxides' values were calculated beforehand in our DFT code, with the same PAW files. A threshold shift is the vacuum step of a blank, which is the same stack with a layer of HfO₂, less this stack's. The learned potential is poor for open 4f shells, so it melted Y in place of Dy, and only the DFT relaxation tells the two apart. There Dy is trivalent, with its 4f electrons held in the core, so their levels are left out of the gap. In trials with C alone, no chain of bonds joined the silica to the hafnia in 12 of 16 cells. The shift of such a cell is that of two separate faces with the oxide between them, and not of a bonded gate stack. About half of the carbon was free CO₂.", "check_against_measurements": "This method missed its check: for six elements, differences between mean shifts were 0.32 V off, where 0.25 was allowed and predicting no change gives 0.44. That supports a large change's direction, and not its size. The other quantities are unchecked. No measured shift was compared for C. Measured with Dy alone, in other stacks: about −0.25 V from a 1 nm cap, of which an unknown share reached the interface (Van Elshocht et al., Journal of Vacuum Science and Technology B 27, 209, 2009).", "limits": "There is no silicon channel, gate metal or fixed charge, and the layer was put at the interface by hand. The potentials have no explicit long-range electrostatics. PET-MAD's energies favour large dipoles more than r²SCAN's do, so it probably exaggerates differences between layers. The slab's free faces can set its gap. The melt's height is fixed by an assumed volume for each oxide, which the added thickness mostly repeats.", "note": "This is one small glass. Its step scatters from glass to glass by 0.6 to 1.2 V, depending on the layer, so only the mean of many is a prediction. A state's shares are as our DFT code divides it among the atoms, and another division would give other shares.", "caution": "Some of these results are doubtful; see the notes after them.", "zero_of_the_shifts": "The blank only adds HfO₂ to HfO₂, which should shift nothing, yet its vacuum step lies 0.26 ± 0.05 V from that of the stack with no layer, for an unknown cause. So the zero of these shifts is unsure by about that much, and those from the blank were mostly more negative than the measured ones.", "r2SCAN": {"vacuum_step_hafnia_less_silica_eV": 0.099, "slab_gap_eV": 3.739, "highest_filled_state_shares": {"O": 0.95, "Si": 0.0, "Hf": 0.05, "C": 0.0, "Dy": 0.0}, "lowest_empty_state_shares": {"O": 0.61, "Si": 0.05, "Hf": 0.12, "C": 0.15, "Dy": 0.06}, "threshold_shift_V": -1.592, "largest_force_left_eV_per_angstrom": 0.33, "dopants": {"C": {"effective_coordination_number": 2.15, "oxygen_bond_angstrom": 1.182, "share_of_its_oxygens_on_Si": 0.0, "share_of_its_oxygens_on_Hf": 0.15}, "Dy": {"effective_coordination_number": 4.77, "oxygen_bond_angstrom": 2.228, "share_of_its_oxygens_on_Si": 0.33, "share_of_its_oxygens_on_Hf": 0.42}}, "Si_O_Si_bridges": 44, "oxygens_on_one_Si": 8, "O_O_bonds": 0}, "HSE06_on_that_structure": {"vacuum_step_hafnia_less_silica_eV": 0.055, "slab_gap_eV": 4.762}, "structure_from_the_learned_potentials": {"cell_angstrom": [10.5, 10.5, 30.0], "elements": "O Si Si O O Si Si O O Si O O Si O O O O O Si O O O O O O O O O Si O O Si O O O Si Si O O O Si O O O Si O O Si O O Si Si Si O Si O O O O Si O O Si Si Si O Si Si O O O O Hf Hf O Hf Hf O O O Hf Hf O O O O O O O O O O Hf O O O Hf Hf Hf O O O O O O Hf O Hf O O O O O O O O O Hf Hf Hf O O O Hf O O O Hf O O Hf Hf Hf O O Hf O O Hf O O Hf O Hf O O C C O C O O O C O O O O C O C O O O Dy Dy O", "tags": "10001011111010010011000010101010111011110000100001011100011010100010011012111211221212221212222112122111222112121122222121111112121121222211112211111111111111111111111", "positions_angstrom": [[10.066, 10.487, 10.04], [2.773, 7.508, 6.112], [5.548, 6.995, 6.916], [3.584, 1.217, 7.857], [3.428, 5.144, 12.608], [3.217, 6.475, 8.622], [10.463, 5.098, 10.604], [1.892, 7.432, 12.48], [2.533, 1.934, 10.203], [4.873, 1.424, 13.678], [8.389, 2.515, 9.172], [2.497, 7.604, 7.711], [3.322, 3.905, 13.805], [8.548, 8.969, 5.954], [0.393, 4.509, 6.69], [10.259, 8.896, 12.244], [6.854, 7.806, 7.428], [10.115, 5.268, 9.053], [3.825, 1.285, 9.462], [3.59, 0.818, 12.814], [9.142, 8.653, 8.524], [6.147, 5.694, 6.154], [2.276, 0.732, 5.724], [8.913, 0.657, 7.491], [1.475, 4.49, 10.891], [10.33, 0.14, 5.346], [1.065, 10.449, 15.114], [8.212, 4.478, 7.398], [9.751, 10.304, 11.658], [4.796, 1.503, 5.574], [9.398, 4.033, 11.165], [2.027, 4.667, 6.644], [2.986, 6.567, 10.234], [8.193, 10.19, 12.081], [5.153, 2.165, 9.832], [0.05, 9.358, 8.944], [5.455, 3.727, 9.59], [4.716, 3.058, 13.586], [5.996, 0.754, 12.701], [2.0, 10.082, 11.646], [6.69, 4.342, 6.855], [7.545, 0.778, 5.23], [4.416, 7.71, 5.959], [2.776, 3.269, 6.234], [7.142, 0.763, 11.528], [5.593, 3.934, 7.997], [2.401, 5.958, 5.676], [9.656, 5.201, 7.506], [9.346, 6.672, 6.895], [7.669, 2.274, 11.706], [8.824, 0.057, 5.959], [2.96, 5.124, 11.004], [0.695, 7.837, 11.473], [0.882, 8.301, 9.895], [1.202, 10.078, 6.052], [2.55, 5.073, 8.132], [4.798, 6.534, 8.276], [10.29, 6.473, 11.38], [4.179, 4.402, 10.28], [6.364, 1.635, 5.987], [6.81, 4.269, 10.31], [6.475, 1.238, 7.57], [8.105, 3.299, 10.562], [3.366, 1.736, 6.341], [7.773, 1.135, 8.553], [0.888, 9.844, 7.642], [3.6, 9.985, 11.706], [8.456, 7.984, 7.22], [6.737, 3.186, 5.742], [4.376, 8.786, 12.395], [4.175, 10.368, 10.226], [1.851, 8.677, 5.458], [4.653, 3.803, 20.364], [4.616, 2.17, 24.344], [4.762, 1.87, 20.252], [4.81, 1.643, 17.235], [0.979, 8.932, 20.615], [2.865, 1.021, 24.768], [1.453, 9.347, 18.598], [3.94, 0.179, 18.27], [2.863, 10.087, 23.24], [6.368, 10.085, 23.239], [5.956, 3.62, 16.162], [4.615, 3.422, 22.762], [7.193, 2.951, 19.164], [6.368, 8.713, 24.709], [9.866, 8.712, 24.72], [8.126, 8.674, 22.757], [5.29, 7.853, 15.358], [2.863, 6.274, 24.769], [8.132, 9.994, 19.067], [4.616, 0.698, 22.953], [9.863, 4.832, 23.245], [8.115, 5.95, 22.949], [6.366, 1.02, 24.767], [2.856, 9.825, 21.075], [8.136, 8.837, 20.592], [4.615, 7.42, 24.341], [1.727, 1.597, 11.977], [1.107, 8.674, 22.757], [8.118, 3.424, 22.76], [1.154, 4.025, 18.872], [4.161, 3.669, 18.242], [1.649, 1.43, 19.896], [1.114, 0.701, 22.952], [2.862, 4.833, 23.247], [4.614, 5.947, 22.954], [0.95, 3.084, 20.674], [6.35, 4.6, 21.124], [6.367, 3.462, 24.715], [7.801, 4.628, 15.205], [8.118, 0.701, 22.949], [6.388, 9.978, 21.121], [9.788, 7.646, 20.086], [1.114, 3.423, 22.765], [2.861, 8.713, 24.709], [6.365, 6.272, 24.768], [8.118, 2.168, 24.342], [6.365, 4.834, 23.244], [8.199, 4.078, 20.35], [4.616, 8.672, 22.757], [6.689, 7.271, 20.176], [10.098, 1.251, 17.658], [1.448, 0.836, 18.092], [4.778, 6.268, 19.476], [3.19, 4.684, 15.214], [10.181, 4.824, 21.074], [8.117, 7.42, 24.34], [9.838, 9.953, 21.17], [9.861, 3.46, 24.718], [8.342, 1.363, 18.608], [0.183, 5.908, 19.403], [1.112, 7.421, 24.341], [2.822, 4.226, 21.039], [9.862, 6.268, 24.769], [9.866, 10.082, 23.242], [9.865, 1.017, 24.77], [1.113, 5.949, 22.953], [4.604, 10.427, 20.292], [9.502, 2.444, 20.204], [0.321, 4.31, 15.964], [2.483, 4.154, 17.287], [2.865, 3.463, 24.72], [1.114, 2.167, 24.347], [2.081, 3.008, 13.355], [7.16, 0.398, 9.906], [6.887, 4.112, 15.683], [10.477, 5.376, 15.646], [4.964, 8.446, 19.36], [6.691, 7.035, 11.649], [7.359, 8.905, 15.341], [6.643, 1.164, 17.443], [8.906, 5.275, 18.885], [1.756, 9.537, 15.124], [2.48, 2.134, 16.906], [1.8, 7.134, 20.157], [1.848, 6.107, 17.594], [10.147, 6.431, 15.321], [5.513, 7.29, 19.721], [2.485, 8.624, 15.206], [6.337, 8.39, 15.343], [6.234, 6.675, 12.669], [10.368, 1.144, 12.313], [4.812, 1.039, 15.238], [2.972, 7.672, 18.501], [3.624, 7.211, 13.509], [7.134, 7.377, 10.647]]}, "structure_after_r2SCAN": {"cell_angstrom": [10.5, 10.5, 30.0], "elements": "O Si Si O O Si Si O O Si O O Si O O O O O Si O O O O O O O O O Si O O Si O O O Si Si O O O Si O O O Si O O Si O O Si Si Si O Si O O O O Si O O Si Si Si O Si Si O O O O Hf Hf O Hf Hf O O O Hf Hf O O O O O O O O O O Hf O O O Hf Hf Hf O O O O O O Hf O Hf O O O O O O O O O Hf Hf Hf O O O Hf O O O Hf O O Hf Hf Hf O O Hf O O Hf O O Hf O Hf O O C C O C O O O C O O O O C O C O O O Dy Dy O", "tags": "10001011111010010011000010101010111011110000100001011100011010100010011012111211221212221212222112122111222112121122222121111112121121222211112211111111111111111111111", "positions_angstrom": [[10.111, 10.503, 10.028], [2.773, 7.508, 6.112], [5.548, 6.995, 6.916], [3.584, 1.217, 7.857], [3.556, 5.186, 12.378], [3.217, 6.475, 8.622], [10.404, 5.116, 10.616], [1.859, 7.314, 12.455], [2.558, 1.905, 10.236], [5.074, 1.411, 13.46], [8.334, 2.526, 9.179], [2.497, 7.604, 7.711], [3.633, 3.941, 13.499], [8.548, 8.969, 5.954], [0.393, 4.509, 6.69], [10.338, 8.927, 12.263], [6.854, 7.806, 7.428], [10.115, 5.268, 9.053], [3.826, 1.234, 9.473], [3.65, 0.737, 12.909], [9.142, 8.653, 8.524], [6.147, 5.694, 6.154], [2.276, 0.732, 5.724], [8.913, 0.657, 7.491], [1.416, 4.52, 10.882], [10.33, 0.14, 5.346], [0.844, 10.421, 14.698], [8.212, 4.478, 7.398], [9.847, 10.332, 11.657], [4.796, 1.503, 5.574], [9.311, 4.076, 11.165], [2.027, 4.667, 6.644], [2.965, 6.59, 10.201], [8.291, 10.194, 12.057], [5.168, 2.112, 9.817], [0.05, 9.358, 8.944], [5.406, 3.686, 9.575], [4.928, 3.02, 13.145], [5.928, 0.565, 12.36], [2.053, 10.068, 11.708], [6.69, 4.342, 6.855], [7.545, 0.778, 5.23], [4.416, 7.71, 5.959], [2.776, 3.269, 6.234], [7.217, 0.678, 11.424], [5.593, 3.934, 7.997], [2.401, 5.958, 5.676], [9.656, 5.201, 7.506], [9.346, 6.672, 6.895], [7.674, 2.206, 11.682], [8.824, 0.057, 5.959], [2.914, 5.122, 10.888], [0.69, 7.814, 11.473], [0.875, 8.297, 9.893], [1.202, 10.078, 6.052], [2.55, 5.073, 8.132], [4.798, 6.534, 8.276], [10.206, 6.505, 11.358], [4.053, 4.33, 10.102], [6.364, 1.635, 5.987], [6.723, 4.237, 10.356], [6.475, 1.238, 7.57], [8.043, 3.299, 10.58], [3.366, 1.736, 6.341], [7.773, 1.135, 8.553], [0.888, 9.844, 7.642], [3.659, 9.918, 11.749], [8.456, 7.984, 7.22], [6.737, 3.186, 5.742], [4.357, 8.658, 12.408], [4.152, 10.312, 10.225], [1.851, 8.677, 5.458], [5.655, 4.241, 19.653], [5.619, 2.62, 23.57], [5.812, 2.263, 19.218], [5.726, 2.06, 16.886], [1.959, 9.387, 19.877], [3.868, 1.472, 23.994], [2.346, 9.769, 17.83], [4.845, 0.427, 17.662], [3.865, 10.538, 22.467], [7.371, 10.536, 22.465], [6.624, 3.864, 15.278], [5.618, 3.873, 21.989], [8.234, 3.541, 18.221], [7.37, 9.164, 23.935], [10.868, 9.162, 23.947], [9.129, 9.125, 21.984], [5.263, 8.364, 15.43], [3.866, 6.724, 23.996], [9.15, 10.451, 18.28], [5.618, 1.149, 22.18], [10.866, 5.283, 22.471], [9.118, 6.401, 22.176], [7.369, 1.471, 23.994], [3.828, 10.279, 20.33], [9.151, 9.309, 19.813], [5.618, 7.871, 23.567], [1.832, 1.578, 12.037], [2.11, 9.125, 21.984], [9.12, 3.875, 21.987], [2.053, 4.471, 18.211], [5.179, 4.197, 17.596], [2.568, 1.841, 19.186], [2.117, 1.152, 22.178], [3.865, 5.284, 22.474], [5.617, 6.398, 22.181], [1.846, 3.49, 19.963], [7.36, 5.029, 20.35], [7.37, 3.913, 23.942], [8.637, 4.539, 14.347], [9.12, 1.152, 22.175], [7.426, 10.439, 20.36], [10.798, 8.11, 19.371], [2.117, 3.874, 21.991], [3.864, 9.164, 23.935], [7.368, 6.723, 23.994], [9.12, 2.619, 23.569], [7.368, 5.285, 22.471], [9.189, 4.591, 19.505], [5.619, 9.123, 21.984], [7.732, 7.682, 19.387], [11.077, 1.732, 16.888], [2.389, 1.247, 17.389], [5.794, 6.682, 18.749], [3.782, 4.95, 14.756], [11.149, 5.281, 20.317], [9.12, 7.871, 23.567], [10.826, 10.434, 20.397], [10.864, 3.911, 23.945], [9.317, 1.84, 17.816], [1.211, 6.405, 18.686], [2.115, 7.872, 23.568], [3.821, 4.643, 20.266], [10.865, 6.719, 23.996], [10.868, 10.533, 22.469], [10.868, 1.468, 23.996], [2.116, 6.4, 22.18], [5.604, 10.796, 19.614], [10.425, 2.899, 19.446], [0.892, 4.731, 15.516], [3.439, 4.595, 16.788], [3.868, 3.914, 23.946], [2.117, 2.618, 23.573], [2.312, 3.07, 13.302], [7.221, 0.299, 9.833], [7.644, 4.187, 14.824], [10.908, 5.784, 15.364], [5.964, 8.858, 18.678], [6.585, 6.986, 12.132], [7.363, 9.31, 15.083], [7.572, 1.582, 16.75], [9.951, 5.807, 18.09], [1.607, 9.569, 14.8], [3.491, 2.589, 16.35], [2.828, 7.614, 19.4], [2.854, 6.582, 16.87], [10.47, 6.84, 15.173], [6.534, 7.694, 18.988], [2.422, 8.742, 14.961], [6.319, 8.878, 15.257], [6.083, 6.584, 13.117], [10.443, 1.198, 12.272], [5.434, 1.168, 14.969], [3.979, 8.245, 17.736], [3.543, 7.112, 13.613], [7.09, 7.356, 11.173]]}, "notes_on_the_results": {"known_limit": "Where our DFT code holds a lanthanide's 4f shell in the core, it uses pslibrary's PAW files with an added f projector. That projector was set by agreement with VASP, so a repeat in VASP isn't wholly independent. "}, "run_times": ["melt and quench of 2 cells with the learned potential PET-MAD, 64 runs (167 atoms): 2,157 to 5,094 s each on 4 vCPUs (AMD EPYC, Intel Xeon).", "r²SCAN relaxation in our DFT code, 122 runs (167 atoms): 182 to 1,385 s each on 16 vCPUs (AMD EPYC, Intel Xeon).", "HSE06 single point in our DFT code, 4 runs (167 atoms): 470 to 719 s each on 16 vCPUs (AMD EPYC).", "r²SCAN relaxation in our DFT code (167 atoms): 643 s on 16 vCPUs (AMD EPYC)."]}